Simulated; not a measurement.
{"formula": "C18H12F3NO3", "space_group": "P-1", "property": "spin–orbit splittings at the band edges", "method": {"name": "r²SCAN with spin–orbit coupling", "program": "dft", "known_error": "In our tests on 11 semiconductors with no atom heavier than tellurium, r²SCAN's split-off energies were typically 5% under the measured ones (in Carrier and Wei, arXiv:cond-mat/0403409), while its gaps are usually too narrow, and its spin splittings have had only one test against measurement (Sakano et al., arXiv:1205.3005)."}, "notes": ["The bands, and so the gap, were made self-consistent with spin–orbit coupling, with no atom moved.", "The crystal has an inversion, which with time reversal keeps every level twofold, so no band's spins are split.", "Coordinates of k are in the reciprocal axes of the conventional cell.", "The remaining notes are on the crystal's structure and ground state.", "In a crystal of molecules, the gap in r²SCAN+rVV10 was typically 35 to 45% narrower than by G₀W₀ in our tests."], "caution": "The crystal's structure or ground state is in some doubt; see the notes after the results.", "structure": {"cell": {"a": 6.572, "b": 9.479, "c": 12.165, "alpha": 77.01, "beta": 84.3, "gamma": 80.77}, "sites": [["C", "2i", 0.0245, 0.3149, 0.3617], ["C", "2i", 0.0795, 0.7177, 0.9517], ["C", "2i", 0.1534, 0.8747, 0.5872], ["C", "2i", 0.1737, 0.3965, 0.3184], ["C", "2i", 0.1651, 0.6376, 0.5739], ["C", "2i", 0.2466, 0.8378, 0.3086], ["C", "2i", 0.2703, 0.6925, 0.8768], ["C", "2i", 0.2327, 0.8703, 0.192], ["C", "2i", 0.3414, 0.5512, 0.8613], ["C", "2i", 0.397, 0.1735, 0.8342], ["C", "2i", 0.3651, 0.3595, 0.2551], ["C", "2i", 0.3828, 0.2062, 0.7178], ["C", "2i", 0.3764, 0.808, 0.8242], ["C", "2i", 0.4416, 0.2173, 0.2408], ["C", "2i", 0.4385, 0.8001, 0.3545], ["C", "2i", 0.4614, 0.7672, 0.4802], ["C", "2i", 0.4106, 0.8653, 0.1202], ["C", "2i", 0.4789, 0.4736, 0.2052], ["H", "2i", 0.1415, 0.5066, 0.3341], ["H", "2i", 0.1059, 0.8453, 0.3628], ["H", "2i", 0.0822, 0.8998, 0.1577], ["H", "2i", 0.2577, 0.1782, 0.8898], ["H", "2i", 0.2331, 0.2374, 0.6821], ["H", "2i", 0.2574, 0.4616, 0.9013], ["H", "2i", 0.3597, 0.1265, 0.2797], ["H", "2i", 0.3179, 0.9181, 0.8337], ["H", "2i", 0.4222, 0.583, 0.2176], ["H", "2i", 0.4427, 0.3386, 0.4952], ["H", "2i", 0.4639, 0.1491, 0.4974], ["H", "2i", 0.4004, 0.8906, 0.0294], ["O", "2i", 0.0223, 0.1719, 0.3544], ["O", "2i", 0.1923, 0.9968, 0.5765], ["O", "2i", 0.2248, 0.5213, 0.5475], ["N", "2i", 0.2667, 0.7599, 0.547], ["F", "2i", 0.0343, 0.8578, 0.9631], ["F", "2i", 0.089, 0.315, 0.0868], ["F", "2i", 0.097, 0.6342, 0.0572]], "relaxed_in": "r²SCAN+rVV10", "starting_structure": "a measured one from the Crystallography Open Database"}, "values": {"r²SCAN_gap_without_the_coupling_eV": 2.88, "r²SCAN_gap_with_the_coupling_eV": 2.88, "valence_top_at": "near k = (0.21, 0.17, −0.17)", "conduction_bottom_at": "zone-boundary point k = (0, 0.5, 0)", "valence_spin_splitting_meV": 0, "valence_spin_splitting_coefficient_α_eV_Å": 0, "conduction_spin_splitting_meV": 0, "conduction_spin_splitting_coefficient_α_eV_Å": 0}, "ground_state": {"method": "r²SCAN+rVV10", "program": "dft", "energy_above_hull_meV_per_atom": 267, "magnetic_order": "none"}, "notes_on_the_results": {"notes": ["Without the coupling, neither edge is a threefold level that lies clear of the other bands, so no split-off energy is given.", "The remaining notes are on the crystal's structure and ground state.", "The crystal's relaxation moved far from the starting structure.", "Its volume ends 9% smaller than in the measured structure from which it began. The calculation leaves out thermal and zero-point expansion."]}, "run_times": {"this_property": ["r²SCAN single point, 2 runs (74 atoms): 27 s (18 k-points) and 63 s (64 k-points) on 16 vCPUs (Intel Xeon).", "r²SCAN single point with band energies, 3 runs (74 atoms, 18 k-points): from 29 s (bands at 15 k-points) to 59 s (bands at 80 k-points) on 16 vCPUs (Intel Xeon), summing to 2.2 min.", "r²SCAN+SOC single point with band energies (74 atoms, 18 k-points, with a search for the band edges over many further k-points): 61 s on 16 vCPUs (Intel Xeon).", "Together these used 75 vCPU-minutes."]}}